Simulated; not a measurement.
{"series": "Exchange of hydroxide, oxide or water for C₆H₆O, to give W(VI) with 1 × phenolate, at a net charge of q", "what_changes": "the net charge q, by protons", "about": "These values are gathered from the members' own records, and the series may have further members that aren't given here. A pair of members is compared in the methods that have both. The methods disagree on it if two put it in opposite orders, each by more than any stated margin, and it's otherwise too close to tell if one is within that margin. Signs are counted likewise. A percentage is null where the mean size is within the margin. Agreement between methods doesn't show that they're right.", "quantities": [{"quantity": "log₁₀ K of exchange, with 12 outer waters", "methods_and_checks": ["Single points in def2-TZVPD and SMD water, with any CCSD(T) in a local approximation (DLPNO) and near its basis limit, on B3LYP-D4's structures and vibrations of the lowest forms that a learned potential proposed, at 25 °C. Any CCSD(T) has ωB97M-V's outer waters. All methods share their arrangements, which scatter by about 6 kJ/mol a solute, so small differences between members may be chance. We found too few measured constants of this sort to check it. As a rough guide, this is the check of our binding constants. Against 553 binding constants that were measured, or follow from measured constants, ωB97M-V's values with 12 outer waters were 2.5 powers of ten off on average (50% of their mean size), with a mean error of +1.8.", "The local approximation can err more for a metal's oxo ions than for other species. On seven such reactions it was within 0.04 eV of canonical CCSD(T) for four, and off by 1.0, 2.2 and 2.3 powers of ten for the rest, the last being for HMnO₄'s pKa with no outer waters, which it puts at −2.0 against the canonical −4.3 (about 50% off)."], "members": [{"member": "q = 0", "note": "[WO₂(OH)₂(H₂O)₂] + C₆H₆O ⇌ [WO₂(C₆H₅O)(OH)(H₂O)₂] + H₂O.", "ωB97M-V": 1.5, "PBE0-D3(BJ)": 1.2, "r²SCAN-D4": 0.6, "CCSD(T)": 2.0}, {"member": "q = −1", "note": "[WO₃(OH)]⁻ + C₆H₆O ⇌ [WO₂(C₆H₅O)(OH)₂]⁻.", "ωB97M-V": -1.2, "PBE0-D3(BJ)": -4.2, "r²SCAN-D4": -2.5, "CCSD(T)": -2.2}, {"member": "q = −2", "note": "[WO₄]²⁻ + C₆H₆O ⇌ [WO₃(C₆H₅O)(OH)]²⁻.", "ωB97M-V": -3.2, "PBE0-D3(BJ)": -5.7, "r²SCAN-D4": -4.3, "CCSD(T)": -3.0}], "agreement": {"margin": 0.5, "all methods": {"on_each_member's_sign": {"agree": 3, "disagree": 0}, "on_each_pair's_order": {"agree": 3, "disagree": 0}}, "PBE0-D3(BJ) against ωB97M-V": {"on_each_member's_sign": {"agree": 3, "disagree": 0}, "on_each_pair's_order": {"agree": 3, "disagree": 0}, "mean_difference": -1.93, "mean_absolute_difference_as_percent_of_the_mean_size": 98.3, "mean_absolute_difference_in_changes_between_members_as_percent_of_their_mean_size": 57.4}, "r²SCAN-D4 against ωB97M-V": {"on_each_member's_sign": {"agree": 3, "disagree": 0}, "on_each_pair's_order": {"agree": 3, "disagree": 0}, "mean_difference": -1.1, "mean_absolute_difference_as_percent_of_the_mean_size": 55.9, "mean_absolute_difference_in_changes_between_members_as_percent_of_their_mean_size": 8.5}, "CCSD(T) against ωB97M-V": {"on_each_member's_sign": {"agree": 3, "disagree": 0}, "on_each_pair's_order": {"agree": 3, "disagree": 0}, "mean_difference": -0.1, "mean_absolute_difference_as_percent_of_the_mean_size": 28.8, "mean_absolute_difference_in_changes_between_members_as_percent_of_their_mean_size": 31.9}}}, {"quantity": "log₁₀ K of exchange, with no outer waters", "methods_and_checks": ["Single points in def2-TZVPD and SMD water, with any CCSD(T) in a local approximation (DLPNO) and near its basis limit, on B3LYP-D4's structures and vibrations of the lowest forms that a learned potential proposed, at 25 °C. Each species' form was chosen by ωB97M-V, allowing for outer waters, and so needn't be its lowest without them, or in another method. We found too few measured constants of this sort to check it. As a rough guide, this is the check of our binding constants. Against 553 binding constants that were measured, or follow from measured constants, ωB97M-V's values with no outer waters were 9.3 powers of ten off on average (185% of their mean size), with a mean error of +9.3.", "The local approximation can err more for a metal's oxo ions than for other species. On seven such reactions it was within 0.04 eV of canonical CCSD(T) for four, and off by 1.0, 2.2 and 2.3 powers of ten for the rest, the last being for HMnO₄'s pKa with no outer waters, which it puts at −2.0 against the canonical −4.3 (about 50% off)."], "members": [{"member": "q = 0", "note": "[WO₂(OH)₂(H₂O)₂] + C₆H₆O ⇌ [WO₂(C₆H₅O)(OH)(H₂O)₂] + H₂O.", "ωB97M-V": -2.1, "PBE0-D3(BJ)": -1.5, "r²SCAN-D4": -1.9, "LC-ωPBE-D3(BJ)": -1.5, "CCSD(T)": -1.5}, {"member": "q = −1", "note": "[WO₃(OH)]⁻ + C₆H₆O ⇌ [WO₂(C₆H₅O)(OH)₂]⁻.", "ωB97M-V": -4.0, "PBE0-D3(BJ)": -4.4, "r²SCAN-D4": -3.2, "LC-ωPBE-D3(BJ)": -3.8, "CCSD(T)": -5.1}, {"member": "q = −2", "note": "[WO₄]²⁻ + C₆H₆O ⇌ [WO₃(C₆H₅O)(OH)]²⁻.", "ωB97M-V": -5.8, "PBE0-D3(BJ)": -6.2, "r²SCAN-D4": -4.8, "LC-ωPBE-D3(BJ)": -6.1, "CCSD(T)": -5.6}], "agreement": {"margin": 0.5, "all methods": {"on_each_member's_sign": {"agree": 3, "disagree": 0}, "on_each_pair's_order": {"agree": 2, "disagree": 0, "too_close_to_tell": 1}}, "PBE0-D3(BJ) against ωB97M-V": {"on_each_member's_sign": {"agree": 3, "disagree": 0}, "on_each_pair's_order": {"agree": 3, "disagree": 0}, "mean_difference": -0.0667, "mean_absolute_difference_as_percent_of_the_mean_size": 11.8, "mean_absolute_difference_in_changes_between_members_as_percent_of_their_mean_size": 27.0}, "r²SCAN-D4 against ωB97M-V": {"on_each_member's_sign": {"agree": 3, "disagree": 0}, "on_each_pair's_order": {"agree": 3, "disagree": 0}, "mean_difference": 0.667, "mean_absolute_difference_as_percent_of_the_mean_size": 16.8, "mean_absolute_difference_in_changes_between_members_as_percent_of_their_mean_size": 21.6}, "LC-ωPBE-D3(BJ) against ωB97M-V": {"on_each_member's_sign": {"agree": 3, "disagree": 0}, "on_each_pair's_order": {"agree": 3, "disagree": 0}, "mean_difference": 0.167, "mean_absolute_difference_as_percent_of_the_mean_size": 9.2, "mean_absolute_difference_in_changes_between_members_as_percent_of_their_mean_size": 24.3}, "CCSD(T) against ωB97M-V": {"on_each_member's_sign": {"agree": 3, "disagree": 0}, "on_each_pair's_order": {"agree": 2, "disagree": 0, "too_close_to_tell": 1}, "mean_difference": -0.1, "mean_absolute_difference_as_percent_of_the_mean_size": 16.0, "mean_absolute_difference_in_changes_between_members_as_percent_of_their_mean_size": 45.9}}}, {"quantity": "the product's shortest bond from the centre to that ligand, in Å", "methods_and_checks": ["B3LYP-D4 in C-PCM water, with no outer waters. Each species' form was chosen by ωB97M-V, allowing for outer waters, and so needn't be its lowest without them, or in another method."], "members": [{"member": "q = 0", "note": "In [WO₂(C₆H₅O)(OH)(H₂O)₂].", "B3LYP-D4": 1.941}, {"member": "q = −1", "note": "In [WO₂(C₆H₅O)(OH)₂]⁻.", "B3LYP-D4": 1.979}, {"member": "q = −2", "note": "In [WO₃(C₆H₅O)(OH)]²⁻.", "B3LYP-D4": 2.19}]}]}